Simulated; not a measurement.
{"formula": "PtGaCrO6", "space_group": "P4_2nm", "property": "Bader charges", "method": {"name": "r²SCAN, with Bader's analysis of the density", "program": "our DFT code", "known_error": "In our tests on over 100 crystals, our DFT code's and VASP's mean charges of an element differed by 0.01 e in the median, and by about 0.3 e at most, in perchlorates, where our DFT code's match a calculation with all the electrons."}, "notes": ["A Bader charge is not an oxidation state: in a salt it's usually smaller, and in an alloy it also counts how the atoms share the space.", "Our own script averages the atoms' charges, and gives any maximum of the density on a bond between two like atoms of a non-metal or metalloid to those atoms.", "Electrons between the atoms, as in an electride, count as an atom's unless the density has a maximum there.", "The values leave out spin–orbit coupling.", "The remaining notes are on the crystal's structure and ground state.", "Without a U, r²SCAN can turn an insulating oxide or halide with moments into a metal.", "r²SCAN can give a metal moments that are too large, or that the real one lacks, and can choose the wrong order."], "values": {"mean_charges_e": {"Pt": 1.84, "Ga": 2.05, "Cr": 2.14, "O": -1.0}, "mean_basin_volumes_Å3": {"Pt": 11.8, "Ga": 6.8, "Cr": 6.7, "O": 10.8}}, "structure": {"cell": {"a": 4.47, "c": 9.033}, "sites": [["Pt", "2a", 0, 0, 0], ["Ga", "2a", 0, 0, 0.3331], ["Cr", "2a", 0, 0, 0.6648], ["O", "4c", 0.1914, 0.1914, 0.8257], ["O", "4c", 0.1909, 0.1909, 0.5034], ["O", "4c", 0.2016, 0.2016, 0.1682]], "relaxed_in": "r²SCAN", "starting_structure": "a calculated one from the Alexandria database"}, "ground_state": {"method": "r²SCAN", "program": "our DFT code", "energy_above_hull_meV_per_atom": 37, "magnetic_order": "ferromagnetic"}, "notes_on_the_results": {"notes": ["The remaining notes are on the crystal's structure and ground state.", "Spin–orbit coupling takes the ground state's density of states at the Fermi level from 0.08 to 0.10 per eV per atom."]}, "run_times": {"this_property": ["Our DFT code, r²SCAN single point with Bader charges (18 atoms, 512 k-points, spin-polarised): 42 s on 16 vCPUs (AMD EPYC)."]}}